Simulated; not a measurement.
{"formula": "NpSe2BrCl", "space_group": "P-1", "property": "Bader charges", "method": {"name": "r²SCAN+rVV10, with Bader's analysis of the density", "program": "our DFT code", "known_error": "In our tests on over 100 crystals, our DFT code's and VASP's mean charges of an element differed by 0.01 e in the median, and by about 0.3 e at most, in perchlorates, where our DFT code's match a calculation with all the electrons."}, "notes": ["A Bader charge is not an oxidation state: in a salt it's usually smaller, and in an alloy it also counts how the atoms share the space.", "Our own script averages the atoms' charges, and gives any maximum of the density on a bond between two like atoms of a non-metal or metalloid to those atoms.", "The values leave out spin–orbit coupling.", "The remaining notes are on the crystal's structure and ground state.", "A partly filled 5f shell has several states in r²SCAN, and a calculation can end in one that is up to 0.1 eV per atom above the lowest, with another gap and another ranking of the magnetic orders.", "The ground state's moments on neptunium are the spins alone, without the orbital moments that spin–orbit coupling brings. The real moments on neptunium, and their order, may be quite different, or they may vanish.", "r²SCAN puts the filled 5f levels of neptunium too high and the empty ones too low, so the real gap may be much wider than r²SCAN's, as it was by 1.5 to 2 eV in our tests of three dioxides.", "r²SCAN+rVV10 can choose the wrong magnetic order, or give one to a crystal that really has none."], "structure": {"cell": {"a": 6.892, "b": 7.5, "c": 7.211, "alpha": 66, "beta": 70.07, "gamma": 63.32}, "sites": [["Np", "2i", 0.1415, 0.2034, 0.5005], ["Se", "2i", 0.0648, 0.599, 0.1692], ["Se", "2i", 0.26, 0.4548, 0.6336], ["Br", "2i", 0.4168, 0.8343, 0.7625], ["Cl", "2i", 0.1674, 0.9825, 0.2665]], "relaxed_in": "r²SCAN+rVV10", "starting_structure": "a calculated one from the Open Quantum Materials Database"}, "values": {"mean_charges_e": {"Np": 2.0, "Se": -0.36, "Br": -0.61, "Cl": -0.67}, "mean_basin_volumes_Å3": {"Np": 19.3, "Se": 31.3, "Br": 36.3, "Cl": 30.0}}, "ground_state": {"method": "r²SCAN+rVV10", "program": "our DFT code", "energy_above_hull_meV_per_atom": 64, "magnetic_order": "antiferromagnetic"}, "run_times": {"this_property": ["Our DFT code, r²SCAN+rVV10 single point with Bader charges (20 atoms, 72 k-points, spin-polarised): 12 min on 16 vCPUs (Intel Xeon)."]}}